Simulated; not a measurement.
{"material": "5 layers of WSe₂, stacked as AbA BcB CaC AcA CbC", "series": ["5 layers of WSe₂: the stacking changes"], "method": "Plane-wave PAW DFT in VASP, with static nuclei and a dipole correction, for a free-standing stack. It's relaxed in r²SCAN+rVV10 at 380 eV and 12×12 k-points, and again in each of rev-vdW-DF2, optB86b-vdW and LDA, on that method's own lattice. The lattice is the lone layer's. HSE06-D3(BJ) gives single points on the r²SCAN+rVV10 structures, at 350 eV and 6×6 k-points. Levels are generalised Kohn–Sham ones, on the mesh and the lines of symmetry, or for HSE06 on its mesh and at the main method's edges and valleys. Spin–orbit coupling is left out unless it's named, and starts with spin were tried in r²SCAN+rVV10. Each layer's type of structure is assumed, and it may never have been made in that form. The stacking is chosen, and keeps its threefold symmetry. It needn't be the lowest. The FFT grids are set by hand, so that compared runs share them, and VASP warns wherever one is under its accurate size.", "definitions": "A stacking's letters are its planes' sites from the bottom, with capitals for the anions and a space between layers. Two layers are parallel if the sites run the same way from the first plane of each to its second. The binding energy is against the layers alone on the same lattice, per area of one interface, and a spacing is between the facing planes of atoms. The potential's step is the electrostatic potential in the vacuum above less that below, and so is positive where the dipole points up. An electron's vacuum level is that much higher below than above. The polarisation is the dipole per area, which is ε₀ times the step. The moved electrons are those that cross the middle of a gap as the layers are put together.", "known_errors": ["Against measurements, r²SCAN+rVV10's mean absolute error, as a share of their mean, is 16% for the steps of BN's and four dichalcogenides' parallel stacks of 2 to 6 layers (chiefly Wang et al., arXiv:2108.07659, and Cao et al., arXiv:2407.20303; 14 values, mostly too low; 18% in changes between like cases, with 13 of 16 the right way; mark met); 0.3% for hexagonal layers' lattice constants, against their bulk crystals' (11 values, mostly too high; 2.2% in changes between like cases, with 53 of 53 the right way; mark met); 1.6% for the distances between layers' middles, against their bulk crystals' (13 values, mostly too high; 3.4% in changes between like cases, with 67 of 67 the right way; mark met). The marks are our own, and were set beforehand.", "r²SCAN+rVV10's steps are 10% off measured ones in bilayers and 20% in thicker stacks, for BN and dichalcogenides. It puts MoS₂'s above those of WS₂, MoSe₂ and WSe₂, where the one study of all four puts it lowest.", "The LDA has no long-range dispersion. Its binding energies in an early sample of bilayers differ from r²SCAN+rVV10's by 34% (144 cases, mostly below, and 50% at worst).", "Band edges and gaps weren't checked against measurements. These methods' gaps, HSE06's included, are usually under a free layer's quasiparticle gap."], "layers": [{"layer": "WSe₂", "structure": "trigonal prismatic (H)", "r²SCAN+rVV10": {"own_lattice_constant_A": 3.303, "strain_percent": 0.0, "size_of_its_own_step_V": 0.0}}], "each_layer_against_the_one_below": ["parallel", "parallel", "antiparallel", "parallel"], "lattice_constant_A": {"r²SCAN+rVV10": 3.303, "rev-vdW-DF2": 3.299, "optB86b-vdW": 3.297, "LDA": 3.252}, "binding_energy_meV_per_A2": {"r²SCAN+rVV10": 22.05, "LDA": 12.69}, "spacings_from_the_bottom_A": {"r²SCAN+rVV10": [3.278, 3.271, 3.259, 3.28], "rev-vdW-DF2": [3.185, 3.185, 3.178, 3.186], "optB86b-vdW": [3.198, 3.198, 3.188, 3.199], "LDA": [3.079, 3.087, 3.071, 3.082]}, "potential's_step_mV": {"r²SCAN+rVV10": -144.8, "rev-vdW-DF2": -159.8, "optB86b-vdW": -152.3, "LDA": -198.4, "HSE06-D3(BJ)": -136.3}, "methods_agree_on_its_sign": "yes", "polarisation_pC_per_m": {"r²SCAN+rVV10": -1.282, "rev-vdW-DF2": -1.415, "optB86b-vdW": -1.348, "LDA": -1.757, "HSE06-D3(BJ)": -1.207}, "rise_of_the_mean_potential_at_the_atoms_from_each_layer_to_the_next_mV": {"r²SCAN+rVV10": [-40.1, -48.0, -1.4, -53.9], "rev-vdW-DF2": [-42.6, -52.5, -1.7, -61.1], "rev-vdW-DF2 with spin–orbit coupling": [-42.3, -52.2, -2.0, -60.1], "optB86b-vdW": [-41.1, -50.0, -1.7, -57.7], "LDA": [-52.2, -64.4, -2.2, -76.9], "HSE06": [-37.1, -45.3, -1.2, -51.4]}, "electrons_moved_up_across_each_gap_1e12_per_cm2": {"r²SCAN+rVV10": [1.34, 1.44, -0.03, 1.49]}, "gap_eV": {"r²SCAN+rVV10": 1.232, "rev-vdW-DF2": 1.04, "rev-vdW-DF2 with spin–orbit coupling": 0.892, "optB86b-vdW": 1.066, "LDA": 0.949, "HSE06": 1.626}, "valence_and_conduction_edges_against_the_vacuum_above_eV": {"r²SCAN+rVV10": [-5.124, -3.892], "rev-vdW-DF2": [-5.151, -4.111], "rev-vdW-DF2 with spin–orbit coupling": [-5.085, -4.193], "optB86b-vdW": [-5.111, -4.045], "LDA": [-5.142, -4.192], "HSE06": [-5.295, -3.67]}, "their_places": {"r²SCAN+rVV10": ["Γ, with 2%, 15%, 37%, 36% and 11% on the layers from the bottom", "0.53 of the way from Γ to K, with 18%, 31%, 29%, 18% and 4% on the layers from the bottom"], "rev-vdW-DF2 with spin–orbit coupling": ["K, with 0%, 0%, 0%, 1% and 99% on the layers from the bottom", "0.56 of the way from Γ to K, with 30%, 40%, 24%, 6% and 1% on the layers from the bottom"], "HSE06": ["Γ, with 2%, 16%, 37%, 35% and 10% on the layers from the bottom", "0.53 of the way from Γ to K, with 16%, 30%, 30%, 20% and 4% on the layers from the bottom"]}, "r²SCAN+rVV10_structure": {"cell_A": [[2.8606, -1.6516, 0.0], [2.8606, 1.6516, 0.0], [0.0, 0.0, 44.0]], "fractional_positions": {"Se": "0.0000 0.0000 0.1618; 0.0000 0.0000 0.2376; 0.3333 0.3333 0.3121; 0.3333 0.3333 0.3879; 0.6667 0.6667 0.4622; 0.6667 0.6667 0.5380; 0.0000 0.0000 0.6121; 0.0000 0.0000 0.6879; 0.6667 0.6667 0.7624; 0.6667 0.6667 0.8382", "W": "0.3333 0.3333 0.1996; 0.6667 0.6667 0.3499; 0.0000 0.0000 0.5001; 0.6667 0.6667 0.6500; 0.3333 0.3333 0.8003"}}, "run_times": ["r²SCAN+rVV10 relaxation in VASP, 3 runs (3 atoms): 64 to 112 s each on 8 vCPUs (AMD EPYC).", "r²SCAN+rVV10 relaxation in VASP (15 atoms): 2,518 s on 16 vCPUs (Intel Xeon).", "r²SCAN+rVV10 single point and bands in VASP (15 atoms): 409 s on 32 vCPUs (AMD EPYC).", "rev-vdW-DF2 relaxation in VASP, 2 runs (3 atoms): 71 to 74 s each on 8 vCPUs (AMD EPYC).", "rev-vdW-DF2 relaxation in VASP (15 atoms): 311 s on 16 vCPUs (Intel Xeon).", "rev-vdW-DF2 single point and bands in VASP (15 atoms): 256 s on 16 vCPUs (Intel Xeon).", "rev-vdW-DF2 single point and bands with spin–orbit coupling in VASP (15 atoms): 827 s on 32 vCPUs (AMD EPYC).", "optB86b-vdW relaxation in VASP, 2 runs (3 atoms): 71 to 81 s each on 8 vCPUs (AMD EPYC, Intel Xeon).", "optB86b-vdW relaxation in VASP (15 atoms): 450 s on 16 vCPUs (Intel Xeon).", "optB86b-vdW single point and bands in VASP (15 atoms): 250 s on 16 vCPUs (Intel Xeon).", "LDA relaxation in VASP, 2 runs (3 atoms): 26 to 29 s each on 8 vCPUs (AMD EPYC).", "LDA relaxation in VASP (15 atoms): 470 s on 16 vCPUs (Intel Xeon).", "LDA single point and bands in VASP (15 atoms): 172 s on 16 vCPUs (Intel Xeon).", "r²SCAN+rVV10 single points with spin in VASP (15 atoms): 1,139 s on 16 vCPUs (Intel Xeon).", "r²SCAN+rVV10 single points of the layers, together and alone, in VASP (15 atoms): 517 s on 16 vCPUs (Intel Xeon).", "HSE06-D3(BJ) single point in VASP (15 atoms): 1,023 s on 32 vCPUs (Intel Xeon)."]}